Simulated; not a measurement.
{"formula": "POF", "space_group": "P2_1", "property": "Raman spectrum", "method": {"name": "harmonic modes at Γ, from force constants by displacements in r²SCAN+rVV10, and Born charges and Raman tensors by perturbation theory in r²SCAN, with Placzek's formula for a powder's areas at 532 nm and 300 K, off resonance", "program": "The DFT code, with our own scripts for the modes, their symmetries and their areas", "known_error": "In our tests on 40 insulators, half of 110 measured Raman lines were met within 1.4%, and nine in ten within 7%; the line of largest area was the one that is measured strongest in 8 of 10 crystals (whose spectra we took from memory), and no efficiency was set against a measured one."}, "notes": ["Strongest means of largest area. Widths aren't calculated, and a narrow line may stand taller.", "Only a few kinds of bond are examined in naming a mode's motion, so it may also stretch others.", "Stability away from Γ wasn't calculated.", "The remaining notes are on the crystal's structure and ground state.", "The gap in r²SCAN+rVV10 is typically 20 to 30% too narrow, by our tests."], "caution": "The crystal's structure or ground state is in some doubt; see the notes after the results.", "values": {"lines_allowed_by_symmetry": 15, "strongest_line_cm-1": 583, "strongest_line_percent_of_area": 33, "strongest_line_efficiency_1e-9_per_cm_per_sr": 160, "total_efficiency_1e-9_per_cm_per_sr": 480, "lines": [{"frequency_cm-1": 79, "symmetry": "A", "area_percent_of_strongest": 38, "kinetic_energy_and_motion": "F 60%, P 25%, O 15%"}, {"frequency_cm-1": 108, "symmetry": "A", "area_percent_of_strongest": 3, "kinetic_energy_and_motion": "O 50%, F 47%"}, {"frequency_cm-1": 130, "symmetry": "B", "area_percent_of_strongest": 24, "kinetic_energy_and_motion": "F 63%, P 20%, O 17%"}, {"frequency_cm-1": 247, "symmetry": "A", "area_percent_of_strongest": 49, "kinetic_energy_and_motion": "O 38%, P 35%, F 27%"}, {"frequency_cm-1": 263, "symmetry": "B", "area_percent_of_strongest": 2, "kinetic_energy_and_motion": "F 89%"}, {"frequency_cm-1": 318, "symmetry": "A", "area_percent_of_strongest": 7, "kinetic_energy_and_motion": "F 57%, P 41%"}, {"frequency_cm-1": 444, "symmetry": "B", "area_percent_of_strongest": "<1", "kinetic_energy_and_motion": "O 82%"}, {"frequency_cm-1": 454, "symmetry": "A", "area_percent_of_strongest": 3, "kinetic_energy_and_motion": "O 63%, P 20%, F 16%"}, {"frequency_cm-1": 497, "symmetry": "B", "area_percent_of_strongest": 17, "kinetic_energy_and_motion": "P 62%, F 19%, O 19%"}, {"frequency_cm-1": 583, "symmetry": "A", "area_percent_of_strongest": 100, "kinetic_energy_and_motion": "P 60%, O 39%; stretches P–O"}, {"frequency_cm-1": 650, "symmetry": "B", "area_percent_of_strongest": 34, "kinetic_energy_and_motion": "P 51%, O 44%; stretches P–O"}, {"frequency_cm-1": 751, "symmetry": "A", "area_percent_of_strongest": "<1", "kinetic_energy_and_motion": "O 68%, P 30%; stretches P–O"}, {"frequency_cm-1": 777, "symmetry": "B", "area_percent_of_strongest": 2, "kinetic_energy_and_motion": "F 48%, P 43%; stretches P–F"}, {"frequency_cm-1": 799, "symmetry": "A", "area_percent_of_strongest": 14, "kinetic_energy_and_motion": "F 61%, P 39%; stretches P–F"}, {"frequency_cm-1": 926, "symmetry": "B", "area_percent_of_strongest": 9, "kinetic_energy_and_motion": "O 75%, P 19%; stretches P–O"}], "optical_modes_by_where_symmetry_allows_them": {"Raman and infrared": "8A + 7B"}, "mean_electronic_permittivity": 2.69}, "structure": {"cell": {"a": 4.545, "b": 4.298, "c": 4.873, "beta": 106.96}, "sites": [["P", "2a", 0.0522, 0, 0.2215], ["O", "2a", 0.1312, 0.7855, 0.9685], ["F", "2a", 0.3848, 0.1521, 0.323]], "relaxed_in": "r²SCAN+rVV10", "starting_structure": "a calculated one from the Alexandria database"}, "ground_state": {"method": "r²SCAN+rVV10", "program": "dft", "energy_above_hull_meV_per_atom": 127, "magnetic_order": "none"}, "notes_on_the_results": {"notes": ["In the vibration at 583 cm⁻¹, with the largest move of an atom taken as 0.1 Å, the first-order changes of length include −0.02 to +0.17 Å for P–O (1.61 to 1.66 Å long, and changing most at 1.66).", "Polar modes are given at their transverse frequencies, with only the Raman area that is scattered within about 15 cm⁻¹ of those. Their longitudinal and oblique waves scatter at other frequencies, up to 1000 cm⁻¹, and are left out of the lines, the total and the shares.", "The remaining notes are on the crystal's structure and ground state.", "The crystal's relaxation moved far from the starting structure.", "The crystal's relaxation began in space group P1 with 6 atoms in the primitive cell, and ended within 0.03 Å of the higher symmetry of space group P2_1."]}, "run_times": {"this_property": ["r²SCAN+rVV10 finite-difference Γ-point phonons with their ground state (6 atoms, 96 k-points): 24 s on 16 vCPUs (Intel Xeon).", "r²SCAN DFPT permittivity and Born charges with their ground state (6 atoms, 96 k-points, further k-points of its own for the field's response): 25 s on 4 vCPUs (Intel Xeon).", "r²SCAN DFPT Raman tensors and χ⁽²⁾ with their ground state (6 atoms, 4×4×4 k-mesh, 5×5×5 k-mesh for the density and further k-points of its own for the field's response): 79 s on 16 vCPUs (Intel Xeon).", "Together these used 29 vCPU-minutes."]}}